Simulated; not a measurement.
{"material": "PdZn on α-Ga₂O₃(11-20)", "family": "contacts to zinc oxide and gallium oxide", "design": {"semiconductor": "alpha-Ga2O3", "face": "(11-20)", "contact": "PdZn"}, "name": "PdZn on α-Ga₂O₃(11-20)", "semiconductor": "alpha-Ga2O3", "semiconductor_face": "(11-20)", "contact": "PdZn", "contact_structure": "relaxed from COD 1538775", "contact_space_group": "P4/mmm", "spin": "none, so any magnetic order is left out", "terminating_element": null, "segregated_element": null, "method": "Periodic cells of alternating semiconductor and contact, each with two interfaces and its own orientation of the contact, which takes the strain. The learned potential PET-MAD chose each cell's endings and arrangement. Our DFT code then relaxed all but the semiconductor's middle in r²SCAN (PAW, 480 eV). A barrier joins r²SCAN's Fermi level to the bulk's HSE06 band edges through the electrostatic potential in that middle, with spin–orbit coupling in the valence edge. It and the interface energy are means of the cell's two interfaces. The interface energy is against the bulk semiconductor and the strained contact, whose strain energy is the learned potential's, at the chemical potentials given, which are in the middle of any range that is left free, and against the pure element for any added atoms. That with no reservoir has each cell at the potentials that favour it least, of those that the two crystals allow. A relaxation has settled once its forces are under 0.12 eV/Å and the next step promises under 0.03 eV, or once they are under 0.35 eV/Å and two steps have gained under 0.03 eV.", "check_against_measurements": {"summary": "This method failed its comparison with measurements on such contacts. Against published electron barriers of 28 contacts on ZnO and β-Ga₂O₃, it was 0.57 eV off (root mean square), and 0.28 eV too low on average. The difference between two contacts was 0.75 eV off, which is worse than the 0.25 eV of predicting none, as it makes barriers vary with the metal far more than measured ones do. Compounds and interface energies are unchecked. That comparison came before the search was made to favour stoichiometric faces, and a rerun of most of its cases was still worse than predicting none. The calculated gaps of ZnO and β-Ga₂O₃ are only 2.50 and 4.19 eV, against a measured 3.35 (as quoted in Allen's thesis, University of Canterbury, 2008) and 4.88 (as quoted by Mock et al., Physical Review B 96, 245205, 2017), so hole barriers are probably too low. So these values are this method's, and aren't known to be a real contact's.", "properties": {}}, "notes": ["with one cell, the barrier is that of the arrangement found, and another search could give a different one", "every interface is clean and at 0 K; the search lets the outer 3 to 4 Å of each crystal mix, which for a reactive metal can take up most or all of the contact, as that may be only 11 Å thick", "the search is short and can miss the lowest arrangement, and the barriers have no image lowering or band bending", "the k-mesh is shifted to leave out the zone's centre, so states at a band's very edge aren't sampled; a negative barrier means that the Fermi level lies in the band, and its size is rough", "VASP supplied the band edges' small steps from the k-mesh to the true extrema, and the spin–orbit shift", "in choosing the cells, any more or less O than a stoichiometric face has was priced at whichever end of the semiconductor's range of chemical potentials favours it least"], "electron_barrier_eV": 1.55, "hole_barrier_eV": 3.08, "hse06_band_gap_eV": 4.62, "interface_energy_J_per_m2": 1.36, "interface_energy_with_no_reservoir_J_per_m2": 1.74, "values_are": "means over the cells", "cells_without_a_result": 0, "barrier_standard_error_eV": 0.27, "barrier_standard_error_is": "from the 0.27 eV by which such a contact's cells usually scatter", "chemical_potentials_against_the_elements_eV": {"Ga": -2.59, "O": -1.72, "Pd": -0.6, "Zn": -0.6}, "cells": [{"contact_face": "(101)", "contact_strains_percent": [1.4, -0.2], "area_angstrom2": 38.7, "formula": "Ga32O48Pd21Zn24", "electron_barrier_eV": 1.55, "hole_barrier_eV": 3.08, "interface_energy_J_per_m2": 1.36, "rough_electron_barriers_at_the_semiconductors_upper_and_lower_faces_from_the_field_in_its_middle_eV": [1.34, 1.76], "k_mesh": [6, 4, 1], "largest_force_eV_per_angstrom": 0.066, "relaxation_settled": true, "thickest_mixed_layer_angstrom": 0.0, "contact_atoms": 45, "contact_atoms_over_3.6_angstrom_from_the_semiconductors": 30, "structure_from_the_learned_potential": {"lattice_angstrom": [[5.325, 0.0, 0.0], [0.659, 7.264, 0.0], [-1.899, 2.189, 37.299]], "species": ["Pd", "Zn", "Pd", "Zn", "Zn", "Pd", "Zn", "Zn", "Pd", "Pd", "Pd", "Zn", "Zn", "Ga", "Ga", "O", "O", "O", "O", "O", "O", "Ga", "Ga", "Ga", "Ga", "O", "O", "O", "O", "O", "O", "Ga", "Ga", "Ga", "Ga", "O", "O", "O", "O", "O", "O", "Ga", "Ga", "Ga", "Ga", "O", "O", "O", "O", "O", "O", "Ga", "Ga", "Ga", "Ga", "O", "O", "O", "O", "O", "O", "Ga", "Ga", "Ga", "Ga", "O", "O", "O", "O", "O", "O", "Ga", "Ga", "Ga", "Ga", "O", "O", "O", "O", "O", "O", "Ga", "Ga", "Ga", "Ga", "O", "O", "O", "O", "O", "O", "Ga", "Ga", "Zn", "Zn", "Pd", "Pd", "Pd", "Zn", "Zn", "Zn", "Zn", "Zn", "Zn", "Pd", "Pd", "Pd", "Zn", "Zn", "Zn", "Pd", "Pd", "Pd", "Zn", "Zn", "Zn", "Pd", "Pd", "Pd", "Zn", "Zn", "Zn", "Pd", "Pd", "Pd"], "cartesian_positions_angstrom": [[3.217, 3.819, -15.537], [2.154, 1.378, -15.408], [4.822, 1.364, -15.52], [0.589, 3.807, -15.405], [4.376, 6.179, -15.348], [1.739, 6.209, -15.494], [4.08, 2.733, -13.459], [0.456, 0.214, -13.343], [3.169, 0.32, -13.215], [5.474, 5.124, -13.194], [1.497, 2.65, -13.188], [2.036, 4.626, -11.311], [5.16, 3.301, -11.294], [4.346, 6.212, -11.145], [1.819, 1.112, -11.113], [2.447, 6.562, -10.54], [3.867, 4.445, -10.486], [0.252, 1.768, -10.247], [2.832, 1.843, -9.711], [1.126, 4.312, -9.518], [5.128, 6.601, -9.49], [1.67, 6.213, -8.765], [4.304, 1.122, -8.77], [4.613, 4.675, -8.679], [1.39, 2.57, -8.693], [0.875, 0.705, -7.968], [4.774, 2.911, -7.97], [3.13, 5.45, -7.781], [5.806, 5.448, -7.229], [3.533, 0.722, -7.011], [2.118, 2.929, -6.981], [4.353, 6.238, -6.233], [1.963, 4.692, -6.23], [1.631, 1.04, -6.233], [4.014, 2.572, -6.222], [3.87, 4.352, -5.492], [2.45, 6.542, -5.484], [5.492, 1.814, -5.256], [2.827, 1.811, -4.724], [1.201, 4.347, -4.501], [5.114, 6.553, -4.502], [1.357, 2.582, -3.738], [4.298, 1.05, -3.738], [4.627, 4.682, -3.738], [1.687, 6.214, -3.738], [0.873, 0.713, -2.982], [4.781, 2.919, -2.982], [3.157, 5.448, -2.76], [5.819, 5.448, -2.225], [3.536, 0.713, -2.003], [2.119, 2.919, -2.003], [4.349, 6.214, -1.246], [1.965, 4.682, -1.246], [1.635, 1.05, -1.246], [4.019, 2.582, -1.246], [3.865, 4.345, -0.489], [2.449, 6.551, -0.489], [5.49, 1.816, -0.267], [2.827, 1.816, 0.267], [1.203, 4.345, 0.489], [5.111, 6.551, 0.489], [1.357, 2.582, 1.246], [4.298, 1.05, 1.246], [4.627, 4.682, 1.246], [1.687, 6.214, 1.246], [0.873, 0.713, 2.003], [4.781, 2.919, 2.003], [3.157, 5.448, 2.225], [0.494, 5.448, 2.76], [3.536, 0.713, 2.982], [2.119, 2.919, 2.982], [4.349, 6.214, 3.738], [1.965, 4.682, 3.738], [1.635, 1.05, 3.738], [4.019, 2.582, 3.738], [3.867, 4.346, 4.515], [2.449, 6.552, 4.503], [5.49, 1.822, 4.724], [2.841, 1.817, 5.271], [1.22, 4.344, 5.495], [5.095, 6.534, 5.492], [4.31, 1.041, 6.226], [1.689, 6.227, 6.22], [1.373, 2.568, 6.247], [4.645, 4.703, 6.236], [0.847, 0.725, 6.951], [4.81, 2.959, 7.013], [3.155, 5.461, 7.249], [0.535, 5.458, 7.775], [3.563, 0.794, 8.003], [2.137, 2.952, 8.028], [2.009, 4.724, 8.657], [4.017, 2.526, 8.667], [4.355, 6.265, 8.744], [1.521, 1.026, 8.751], [3.757, 4.144, 10.63], [2.306, 6.526, 10.666], [5.344, 1.736, 10.798], [1.069, 4.135, 11.054], [2.678, 1.702, 11.072], [5.0, 6.583, 11.116], [3.129, 5.408, 13.001], [0.926, 0.549, 12.992], [4.642, 3.009, 13.001], [1.996, 2.998, 13.201], [0.473, 5.403, 13.231], [3.587, 0.577, 13.225], [2.922, 1.883, 15.357], [5.154, 6.71, 15.365], [1.392, 4.283, 15.375], [0.251, 1.857, 15.23], [2.48, 6.707, 15.242], [4.035, 4.28, 15.252], [1.343, 0.861, 17.464], [3.569, 5.697, 17.468], [5.139, 3.265, 17.474], [4.007, 0.855, 17.484], [0.914, 5.697, 17.499], [2.483, 3.279, 17.518], [5.724, 7.104, 19.626], [1.967, 4.675, 19.654], [3.556, 2.228, 19.657], [3.072, 7.092, 19.683], [4.635, 4.667, 19.684], [0.899, 2.25, 19.709]]}, "structure_relaxed_in_r2scan": {"lattice_angstrom": [[5.325, 0.0, 0.0], [0.659, 7.264, 0.0], [-1.89, 2.204, 37.294]], "species": ["Pd", "Zn", "Pd", "Zn", "Zn", "Pd", "Zn", "Zn", "Pd", "Pd", "Pd", "Zn", "Zn", "Ga", "Ga", "O", "O", "O", "O", "O", "O", "Ga", "Ga", "Ga", "Ga", "O", "O", "O", "O", "O", "O", "Ga", "Ga", "Ga", "Ga", "O", "O", "O", "O", "O", "O", "Ga", "Ga", "Ga", "Ga", "O", "O", "O", "O", "O", "O", "Ga", "Ga", "Ga", "Ga", "O", "O", "O", "O", "O", "O", "Ga", "Ga", "Ga", "Ga", "O", "O", "O", "O", "O", "O", "Ga", "Ga", "Ga", "Ga", "O", "O", "O", "O", "O", "O", "Ga", "Ga", "Ga", "Ga", "O", "O", "O", "O", "O", "O", "Ga", "Ga", "Zn", "Zn", "Pd", "Pd", "Pd", "Zn", "Zn", "Zn", "Zn", "Zn", "Zn", "Pd", "Pd", "Pd", "Zn", "Zn", "Zn", "Pd", "Pd", "Pd", "Zn", "Zn", "Zn", "Pd", "Pd", "Pd", "Zn", "Zn", "Zn", "Pd", "Pd", "Pd"], "cartesian_positions_angstrom": [[3.28, 3.863, -15.497], [2.226, 1.416, -15.412], [4.895, 1.402, -15.502], [0.655, 3.848, -15.402], [4.452, 6.218, -15.356], [1.813, 6.243, -15.468], [4.113, 2.734, -13.442], [0.478, 0.223, -13.335], [3.181, 0.325, -13.22], [5.491, 5.129, -13.195], [1.512, 2.664, -13.187], [2.026, 4.616, -11.319], [5.168, 3.308, -11.295], [4.336, 6.203, -11.159], [1.819, 1.114, -11.119], [2.431, 6.558, -10.527], [3.86, 4.437, -10.47], [0.254, 1.781, -10.222], [2.82, 1.829, -9.692], [1.127, 4.317, -9.488], [5.116, 6.593, -9.481], [1.662, 6.208, -8.77], [4.302, 1.12, -8.776], [4.607, 4.677, -8.679], [1.382, 2.566, -8.691], [0.864, 0.695, -7.954], [4.763, 2.913, -7.956], [3.124, 5.45, -7.76], [5.798, 5.448, -7.21], [3.527, 0.722, -7.0], [2.109, 2.924, -6.968], [4.346, 6.235, -6.232], [1.957, 4.693, -6.233], [1.627, 1.038, -6.236], [4.008, 2.57, -6.222], [3.862, 4.346, -5.476], [2.448, 6.546, -5.471], [5.489, 1.812, -5.245], [2.825, 1.81, -4.711], [1.2, 4.348, -4.492], [5.11, 6.552, -4.492], [1.357, 2.582, -3.738], [4.298, 1.05, -3.738], [4.627, 4.682, -3.738], [1.687, 6.214, -3.738], [0.873, 0.713, -2.982], [4.781, 2.919, -2.982], [3.157, 5.448, -2.76], [5.819, 5.448, -2.225], [3.536, 0.713, -2.003], [2.119, 2.919, -2.003], [4.349, 6.214, -1.246], [1.965, 4.682, -1.246], [1.635, 1.05, -1.246], [4.019, 2.582, -1.246], [3.865, 4.345, -0.489], [2.449, 6.551, -0.489], [5.49, 1.816, -0.267], [2.827, 1.816, 0.267], [1.203, 4.345, 0.489], [5.111, 6.551, 0.489], [1.357, 2.582, 1.246], [4.298, 1.05, 1.246], [4.627, 4.682, 1.246], [1.687, 6.214, 1.246], [0.873, 0.713, 2.003], [4.781, 2.919, 2.003], [3.157, 5.448, 2.225], [0.494, 5.448, 2.76], [3.536, 0.713, 2.982], [2.119, 2.919, 2.982], [4.349, 6.214, 3.738], [1.965, 4.682, 3.738], [1.635, 1.05, 3.738], [4.019, 2.582, 3.738], [3.863, 4.345, 4.506], [2.444, 6.549, 4.494], [5.485, 1.816, 4.71], [2.832, 1.812, 5.256], [1.21, 4.335, 5.478], [5.09, 6.532, 5.478], [4.3, 1.032, 6.225], [1.679, 6.216, 6.221], [1.362, 2.561, 6.245], [4.636, 4.697, 6.243], [0.838, 0.714, 6.942], [4.792, 2.943, 7.001], [3.138, 5.445, 7.243], [0.514, 5.444, 7.749], [3.548, 0.772, 7.98], [2.123, 2.939, 8.003], [1.984, 4.708, 8.66], [3.995, 2.498, 8.671], [4.335, 6.248, 8.743], [1.49, 1.024, 8.751], [3.737, 4.149, 10.62], [2.286, 6.52, 10.664], [5.3, 1.725, 10.793], [1.06, 4.131, 11.045], [2.643, 1.695, 11.061], [4.972, 6.574, 11.108], [3.18, 5.447, 13.013], [0.961, 0.58, 12.994], [4.7, 3.047, 13.002], [2.057, 3.031, 13.196], [0.535, 5.442, 13.212], [3.639, 0.622, 13.222], [2.986, 1.922, 15.36], [5.212, 6.746, 15.358], [1.451, 4.326, 15.367], [0.319, 1.904, 15.245], [2.539, 6.758, 15.251], [4.099, 4.328, 15.25], [1.394, 0.894, 17.473], [3.611, 5.727, 17.467], [5.177, 3.293, 17.48], [4.058, 0.884, 17.488], [0.954, 5.722, 17.496], [2.524, 3.312, 17.516], [5.778, 7.134, 19.639], [2.009, 4.706, 19.671], [3.601, 2.258, 19.669], [3.12, 7.12, 19.679], [4.682, 4.703, 19.679], [0.941, 2.283, 19.704]]}}], "notes_on_the_results": {"notes": ["the search could add or remove atoms at the chemical potentials given, as if from a reservoir, and the interface energy includes what that gained; had the two crystals been their only source, with pure elements left over, the same cells would give 1.74 J/m², or less if those elements reacted in turn"]}, "run_times": ["structure search with the learned potential PET-MAD (125 atoms): 593 s on 16 vCPUs (AMD EPYC).", "r²SCAN relaxation in our DFT code (125 atoms): 419 s on 16 vCPUs (Intel Xeon).", "r²SCAN single point in our DFT code (125 atoms): 721 s on 16 vCPUs (Intel Xeon)."]}